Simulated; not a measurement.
{"formula": "LiCeCuP2", "space_group": "P3m1", "property": "relaxed structure and formation energy", "method": {"name": "r²SCAN", "program": "dft", "known_error": "On compounds other than oxides and halides in our tests, it missed measured formation enthalpies by 0.06 eV per atom and volumes by 1.6% on average. Its competing phases and elements may have used any of our builds. Put on one zero, their energies agreed within 0.13 meV per atom in nine of ten, but about one magnetic run in fifty ended in another state."}, "notes": ["A learned potential took the relaxation's first steps, and DFT finished it. No distortion of lower symmetry was looked for, except any that an order of spins or orbitals brings, so the crystal may be unstable against one.", "The hull is built from a list of measured and predicted phases of these elements, in the same method. Most of those were relaxed by a learned potential and then loosely by DFT, which in a few left the potential's cell as it was.", "In our tests the cohesive energies of 22 transition metals missed by 0.4 eV per atom on average, and a compound carries its elements' errors in proportion.", "A label such as P1 counts that element's sites, in the structure's order.", "The formation energy is relative to bcc Li, fcc Ce, fcc Cu and black P (measured enthalpies usually start from red P or else from white P, which lies higher).", "Our list of phases has no other structure of this formula, so none was compared.", "r²SCAN leaves the 4f electron of trivalent Ce at the Fermi level, which can make an insulator a metal. A partly filled 4f shell has several states in r²SCAN, and a calculation can end in one that is up to 0.1 eV per atom above the lowest."], "caution": "Some of these results are doubtful; see the notes after them.", "values": {"formation_energy_eV_per_atom": -0.987, "energy_above_hull_meV_per_atom": 33, "cohesive_energy_eV_per_atom": 4.23, "band_gap_eV": 0.55, "gap_is_direct": false, "least_direct_gap_eV": 0.63, "density_g_per_cm3": 4.99, "volume_Å3_per_atom": 18.14, "magnetic_order": "none", "dimensions_of_bonding": 3, "is_polar": true, "nearest_neighbours_Å": {"Li–P": 2.38, "Cu–P": 2.43, "Ce–P": 2.83}, "neighbours": {"Li": "4 P (1 at 2.38 and 3 at 2.46 Å) and 3 Cu at 2.83 Å [LiP₄ tetrahedron]", "Ce": "6 P (3 at 2.83 and 3 at 2.86 Å) and 3 Cu at 3.32 Å [CeP₆ octahedron]", "Cu": "4 P (1 at 2.43 and 3 at 2.45 Å), 3 Li at 2.83 Å and 3 Ce at 3.32 Å [CuP₄ tetrahedron]", "P1": "1 Li at 2.38 Å, 3 Cu at 2.45 Å and 3 Ce at 2.83 Å", "P2": "1 Cu at 2.43 Å, 3 Li at 2.46 Å and 3 Ce at 2.86 Å"}, "shortest_distances_of_other_pairs_Å": {"Li–Ce": 3.39}, "lowest_mixture_of_other_formulas": [{"formula": "Li5Cu4P6", "space_group": "Immm", "share_of_atoms": 0.333, "formation_energy_eV_per_atom": -0.519, "structure_is_from": "the Materials Project"}, {"formula": "LiCeCu2P2", "space_group": "P-3m1", "share_of_atoms": 0.333, "formation_energy_eV_per_atom": -0.9, "structure_is_from": "the Materials Project"}, {"formula": "CeP", "space_group": "Fm-3m", "share_of_atoms": 0.267, "formation_energy_eV_per_atom": -1.767, "structure_is_from": "the Materials Project"}, {"formula": "Li3CeP2", "space_group": "P-3m1", "share_of_atoms": 0.067, "formation_energy_eV_per_atom": -1.135, "structure_is_by_analogy": true}], "energy_above_that_mixture_meV_per_atom": 33}, "structure": {"cell": {"a": 4.027, "c": 6.456}, "sites": [["Li", "1a", 0, 0, 0], ["Ce", "1b", "1/3", "2/3", 0.382], ["Cu", "1c", "2/3", "1/3", 0.7494], ["P", "1a", 0, 0, 0.6312], ["P", "1c", "2/3", "1/3", 0.1252]], "relaxed_in": "r²SCAN", "before_relaxation": {"source": "a calculated one, made by putting other elements into a structure from the Materials Project or the Crystallography Open Database and relaxing it with the learned potential PET-OMat", "space_group": "P3m1", "cell": {"a": 4.019, "c": 6.485}, "sites": [["Li", "1a", 0, 0, 0], ["Ce", "1b", "1/3", "2/3", 0.3828], ["Cu", "1c", "2/3", "1/3", 0.7488], ["P", "1a", 0, 0, 0.6309], ["P", "1c", "2/3", "1/3", 0.1273]]}}, "notes_on_the_results": {"notes": ["With a gap as narrow as this crystal's, r²SCAN can put the wrong valley lowest, as it does in Ge.", "Through its 4 P, Li shares edges with 3 Ce and 3 Cu, and corners with 6 Li (Li–P–Li 110°) and 6 Ce. Through its 6 P, Ce shares edges with 3 Li, 6 Ce and 3 Cu, and corners with 6 Li and 6 Cu. Through its 4 P, Cu shares edges with 3 Li and 3 Ce, and corners with 6 Ce and 6 Cu (Cu–P–Cu 111°).", "No moments survive from a start with parallel spins.", "The band gap is indirect, from Γ to A. The least direct gap lies at Γ.", "At its size, the gap in r²SCAN is typically 20 to 40% too narrow, by our tests, and can be under half the real one.", "Its Ce comes out tetravalent, with no moment, which is doubtful in a compound without N, O, F or Cl: in our tests Ce was trivalent in all 30 such compounds that had a gap and a measured structure, though most of their formulas ask for that. So the real crystal, if it exists, may have moments on Ce, and then a narrower gap or none, whatever the method's usual error."]}, "run_times": {"relaxation_and_ground_state": ["r²SCAN single point, 3 runs (5 atoms): from 9 s (450 k-points) to 12 s (576 k-points) on 4 vCPUs (Intel Xeon), summing to 32 s.", "r²SCAN relaxation (5 atoms, 240 k-points, 6 steps): 15 s on 4 vCPUs (Intel Xeon).", "r²SCAN single point with band energies, 2 runs (5 atoms, 288 k-points): 9 s (bands at 17 k-points) and 20 s (bands at 192 k-points) on 4 vCPUs (Intel Xeon).", "Together these used 5.1 vCPU-minutes."]}}